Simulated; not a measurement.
{"series": "Loss of Cl from MCl2(NEt2) as a radical, in the gas", "what_changes": "the central atom, M", "about": "These values are gathered from the members' own records, and the series may have further members that aren't given here. A pair of members is compared in the methods that have both. The methods disagree on it if two put it in opposite orders, each by more than any stated margin, and it's otherwise too close to tell if one is within that margin. Signs are counted likewise. A percentage is null where the mean size is within the margin. Agreement between methods doesn't show that they're right.", "quantities": [{"quantity": "the reaction's enthalpy at 298 K, in kJ/mol", "methods_and_checks": ["Single points, in Gaussian bases, on PBE0-D3(BJ) structures, with shared vibrational and spin–orbit terms. CCSD(T) is in a triple-zeta basis, with MP2's correction to quadruple zeta. A member may never have been made. The check that follows covers only the members that are marked as within it. On 36 measured main-group bond enthalpies (nearly all to H, halogens or alkyls, and none of them to Ga or In), ωB97M-V is off by a mean of 10 kJ/mol (3.1%), and passes the marks that were set beforehand."], "members": [{"member": "BCl2(NEt2)", "ωB97M-V": 514.0, "PBE0-D3(BJ)": 495.8, "r²SCAN-D4": 488.8, "ωB97M(2)": 506.8, "CCSD(T)": 498.4}, {"member": "AlCl2(NEt2)", "ωB97M-V": 506.1, "PBE0-D3(BJ)": 481.7, "r²SCAN-D4": 484.8, "ωB97M(2)": 495.3, "CCSD(T)": 493.5}, {"member": "GaCl2(NEt2)", "ωB97M-V": 423.2, "PBE0-D3(BJ)": 416.6, "r²SCAN-D4": 415.3, "ωB97M(2)": 424.7, "CCSD(T)": 423.3}, {"member": "InCl2(NEt2)", "ωB97M-V": 365.7, "PBE0-D3(BJ)": 354.0, "r²SCAN-D4": 349.9, "ωB97M(2)": 370.3, "CCSD(T)": 355.3}], "agreement": {"margin": 4.0, "all methods": {"on_each_member's_sign": {"agree": 4, "disagree": 0}, "on_each_pair's_order": {"agree": 5, "disagree": 0, "too_close_to_tell": 1}}, "PBE0-D3(BJ) against ωB97M-V": {"on_each_member's_sign": {"agree": 4, "disagree": 0}, "on_each_pair's_order": {"agree": 6, "disagree": 0}, "mean_difference": -15.2, "mean_absolute_difference_as_percent_of_the_mean_size": 3.4, "mean_absolute_difference_in_changes_between_members_as_percent_of_their_mean_size": 11.3}, "r²SCAN-D4 against ωB97M-V": {"on_each_member's_sign": {"agree": 4, "disagree": 0}, "on_each_pair's_order": {"agree": 5, "disagree": 0, "too_close_to_tell": 1}, "mean_difference": -17.5, "mean_absolute_difference_as_percent_of_the_mean_size": 3.9, "mean_absolute_difference_in_changes_between_members_as_percent_of_their_mean_size": 10.9}, "ωB97M(2) against ωB97M-V": {"on_each_member's_sign": {"agree": 4, "disagree": 0}, "on_each_pair's_order": {"agree": 6, "disagree": 0}, "mean_difference": -2.97, "mean_absolute_difference_as_percent_of_the_mean_size": 1.3, "mean_absolute_difference_in_changes_between_members_as_percent_of_their_mean_size": 10.4}, "CCSD(T) against ωB97M-V": {"on_each_member's_sign": {"agree": 4, "disagree": 0}, "on_each_pair's_order": {"agree": 6, "disagree": 0}, "mean_difference": -9.62, "mean_absolute_difference_as_percent_of_the_mean_size": 2.1, "mean_absolute_difference_in_changes_between_members_as_percent_of_their_mean_size": 9.3}}}, {"quantity": "the length of the bond that breaks, in Å", "methods_and_checks": ["Relaxed in PBE0-D3(BJ), in the DFT code. On 33 measured gas-phase bond lengths, PBE0-D3(BJ) is off by a mean of 0.009 Å (0.5%), and passes the marks that were set beforehand."], "members": [{"member": "BCl2(NEt2)", "PBE0-D3(BJ)": 1.77}, {"member": "AlCl2(NEt2)", "PBE0-D3(BJ)": 2.085}, {"member": "GaCl2(NEt2)", "PBE0-D3(BJ)": 2.12}, {"member": "InCl2(NEt2)", "PBE0-D3(BJ)": 2.324}]}]}